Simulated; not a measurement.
{"formula": "C12H9N5PtS2", "space_group": "P-1", "property": "relaxed structure and formation energy", "method": {"name": "r²SCAN+rVV10", "program": "dft", "known_error": "On molecular and organic crystals with hydrogen in our tests, none with a Hubbard U, it put 14 formation energies 0.1 eV per atom below their measured enthalpies, and made volumes 5% too small, on average. Its competing phases and elements may have used any of our builds. Put on one zero, their energies agreed within 0.13 meV per atom in nine of ten, but about one magnetic run in fifty ended in another state."}, "notes": ["The values with spin–orbit coupling rest on a further run, with no atom moved. All the others leave it out.", "The hull is built from a list of measured and predicted phases of these elements, in the same method. Most of those were relaxed by a learned potential and then loosely by DFT, which in a few left the potential's cell as it was.", "In our tests the cohesive energies of 22 transition metals missed by 0.4 eV per atom on average, and a compound carries its elements' errors in proportion.", "The formation energy leaves out zero-point energy, which matters with so much hydrogen, and in our tests those of compounds rich in N–H bonds lay 0.06 to 0.19 eV per atom below their measured enthalpies.", "The cohesive energy is relative to free atoms, and not to free molecules.", "An organic compound can lie far above the hull and still keep, since its bonds change only over high barriers.", "The groups are judged by their atoms' distances, and leave out bonds to metals.", "A label such as C1 counts that element's sites, in the structure's order.", "The formation energy is relative to fcc Pt, graphite, N₂ molecules, H₂ molecules and orthorhombic S₈.", "Our list of phases has no other structure of this formula, so none was compared.", "In a crystal of molecules, the gap in r²SCAN+rVV10 was typically 35 to 45% narrower than by G₀W₀ in our tests."], "caution": "Some of these results are doubtful; see the notes after them.", "structure": {"cell": {"a": 7.362, "b": 9.848, "c": 9.73, "alpha": 95.08, "beta": 90.49, "gamma": 109.01}, "sites": [["Pt", "2i", 0.0011, -0.0049, 0.2692], ["C", "2i", 0.0684, 0.7132, 0.6272], ["C", "2i", 0.0648, 0.7277, 0.1536], ["C", "2i", 0.1599, 0.644, 0.0804], ["C", "2i", 0.2082, 0.9203, 0.0261], ["C", "2i", 0.2267, 0.3107, 0.7123], ["C", "2i", 0.2773, 0.701, 0.9763], ["C", "2i", 0.2698, 0.2696, 0.1412], ["C", "2i", 0.2979, 0.841, 0.9459], ["C", "2i", 0.378, 0.4268, 0.6715], ["C", "2i", 0.4152, 0.1623, 0.6851], ["C", "2i", 0.431, 0.7275, 0.3542], ["C", "2i", 0.4506, 0.5923, 0.3625], ["N", "2i", 0.0438, 0.5996, 0.6647], ["N", "2i", 0.0594, 0.3348, 0.7481], ["N", "2i", 0.0974, 0.8666, 0.1318], ["N", "2i", 0.2438, 0.1787, 0.7145], ["N", "2i", 0.2648, 0.3351, 0.0477], ["H", "2i", 0.056, 0.4348, 0.728], ["H", "2i", 0.1375, 0.5348, 0.1052], ["H", "2i", 0.2246, 0.0306, 0.0091], ["H", "2i", 0.3511, 0.6365, 0.9195], ["H", "2i", 0.2986, 0.7478, 0.3784], ["H", "2i", 0.3566, 0.5304, 0.6695], ["H", "2i", 0.3313, 0.5028, 0.3918], ["H", "2i", 0.385, 0.8886, 0.8626], ["H", "2i", 0.4229, 0.0552, 0.6909], ["S", "2i", 0.1078, 0.8715, 0.5653], ["S", "2i", 0.2915, 0.1803, 0.2749]], "relaxed_in": "r²SCAN+rVV10", "before_relaxation": {"source": "a measured one from the Crystallography Open Database", "space_group": "P-1", "cell": {"a": 7.228, "b": 9.831, "c": 10.25, "alpha": 94.29, "beta": 93.08, "gamma": 106.12}, "sites": [["Pt", "2i", 0.0167, 0.0057, 0.2689], ["C", "2i", 0.0514, 0.7006, 0.6322], ["C", "2i", 0.0619, 0.7315, 0.1582], ["C", "2i", 0.152, 0.6437, 0.089], ["C", "2i", 0.2059, 0.9162, 0.035], ["C", "2i", 0.2216, 0.2895, 0.7128], ["C", "2i", 0.2635, 0.6923, 0.9911], ["C", "2i", 0.2825, 0.2673, 0.1414], ["C", "2i", 0.289, 0.8335, 0.9618], ["C", "2i", 0.3714, 0.396, 0.6715], ["C", "2i", 0.3989, 0.1264, 0.6834], ["C", "2i", 0.45, 0.7743, 0.3578], ["C", "2i", 0.4652, 0.6353, 0.3638], ["N", "2i", 0.0395, 0.5931, 0.6709], ["N", "2i", 0.0574, 0.3239, 0.7476], ["N", "2i", 0.0971, 0.8699, 0.1344], ["N", "2i", 0.2333, 0.1555, 0.7155], ["N", "2i", 0.2719, 0.3295, 0.0535], ["H", "2i", 0.0536, 0.4099, 0.7195], ["H", "2i", 0.1351, 0.549, 0.1107], ["H", "2i", 0.2247, 0.0119, 0.0157], ["H", "2i", 0.3234, 0.6322, 0.943], ["H", "2i", 0.3369, 0.798, 0.3818], ["H", "2i", 0.3599, 0.4896, 0.6681], ["H", "2i", 0.3619, 0.5636, 0.3925], ["H", "2i", 0.3633, 0.8698, 0.8919], ["H", "2i", 0.4094, 0.033, 0.6899], ["S", "2i", 0.0716, 0.8555, 0.5686], ["S", "2i", 0.3097, 0.1767, 0.272]]}}, "values": {"formation_energy_eV_per_atom": 0.039, "energy_above_hull_meV_per_atom": 247, "cohesive_energy_eV_per_atom": 5.13, "band_gap_eV": 2.61, "gap_is_direct": false, "least_direct_gap_eV": 2.63, "density_g_per_cm3": 2.41, "volume_Å3_per_atom": 11.45, "magnetic_order": "none", "formation_energy_with_spin_orbit_eV_per_atom": 0.042, "band_gap_with_spin_orbit_eV": 2.59, "least_direct_gap_with_spin_orbit_eV": 2.61, "covalent_groups_of_non_metals_per_formula_unit": {"CNS": 2, "C10H9N3": 1}, "dimensions_of_bonding": 0, "is_polar": false, "nearest_neighbours_Å": {"N–H": 1.03, "C–H": 1.08, "C–N": 1.17, "C–S": 1.66, "Pt–N": 2.05}, "neighbours": {"Pt": "2 N at 2.05 and 2.06 Å (88° apart) and 2 S at 2.30 and 2.31 Å [PtN₂S₂ square]", "C1 and C7": "1 N at 1.17 Å and 1 S at 1.66 to 1.67 Å (N–C–S 177°)", "C2 and C5": "2 N at 1.35 to 1.37 Å and 1 C at 1.40 Å", "C3, C6, C8, C9, C11 and C12": "1 H at 1.08 Å and 2 C at 1.37 to 1.40 Å (C–C–C 119 to 120°)", "C4 and C10": "1 H at 1.08 Å, 1 N at 1.35 Å and 1 C at 1.37 Å (N–C–C 122 to 123°)", "N1 and N5": "1 C at 1.17 Å", "N2": "1 H at 1.03 Å and 2 C at 1.37 Å (C–N–C 128°)", "N3 and N4": "2 C at 1.35 Å (118 to 119° apart) and 1 Pt at 2.05 to 2.06 Å", "H1": "1 N at 1.03 Å, facing 1 N at 1.81 Å (N–H···N 171°)", "H2, H3, H4, H5, H6, H7, H8 and H9": "1 C at 1.08 Å", "S1 and S2": "1 C at 1.66 to 1.67 Å and 1 Pt at 2.30 to 2.31 Å (C–S–Pt 104 to 105°)"}, "lowest_mixture_of_other_formulas": [{"formula": "C", "share_of_atoms": 0.351}, {"formula": "C3H6N6", "space_group": "P2_1/c", "share_of_atoms": 0.316, "formation_energy_eV_per_atom": -0.23}, {"formula": "(NH4)2S", "space_group": "Fm-3m", "share_of_atoms": 0.253, "formation_energy_eV_per_atom": -0.377, "structure_is_from": "OQMD"}, {"formula": "PtS", "space_group": "P4_2/mmc", "share_of_atoms": 0.046, "formation_energy_eV_per_atom": -0.518, "structure_is_from": "the Materials Project"}, {"formula": "PtS2", "space_group": "P-3m1", "share_of_atoms": 0.035, "formation_energy_eV_per_atom": -0.444, "structure_is_from": "the Materials Project"}], "energy_above_that_mixture_meV_per_atom": 247}, "measured": ["Measured at 200 K: a = 7.228 Å, b = 9.831 Å, c = 10.250 Å, α = 94.29°, β = 93.08° and γ = 106.12° (Ha, Acta Crystallographica E, 2012; COD 2234426). The relaxed volume is 4.6% smaller. In the measured cell, the relaxed fractional coordinates put the farthest atom 0.58 Å from its measured place. One C atom's nearest N in the measured crystal lies at 1.14 Å, and in the relaxed one those two lie 1.17 Å apart. Either the calculation or the measurement may be at fault, since published coordinates are often much less sure than the cell."], "notes_on_the_results": {"notes": ["DFT reaches this structure both by itself and after a learned potential has taken the relaxation's first steps. No distortion of lower symmetry was looked for, except any that an order of spins or orbitals brings, so the crystal may be unstable against one.", "The crystal's relaxation moved far from the starting structure.", "The strongest bonds, judged by their lengths, form separate PtC₁₂N₅H₉S₂ groups, and the shortest contact between those is N–H at 1.81 Å. Between atoms other than H it is N–N at 2.84 Å.", "No moments survive from a start with parallel spins.", "The band gap is indirect, from the zone-boundary point k = (0.5, 0, −0.5) to the zone-boundary point k = (0.5, −0.5, 0.5). The least direct gap lies at the zone-boundary point k = (0.5, −0.5, 0.5). Here k is in the reciprocal axes of the conventional cell."]}, "run_times": {"relaxation_and_ground_state": ["The learned potential PET-MAD, first guess at the structure, which DFT may not use (58 atoms): 47 s on 4 vCPUs (AMD EPYC).", "r²SCAN+rVV10 single point, 3 runs (58 atoms): from 11 s (12 k-points) to 37 s (18 k-points, spin-polarised) on 16 vCPUs, summing to 69 s.", "r²SCAN+rVV10 relaxation, 5 runs (58 atoms): from 15 s (18 k-points, 2 steps) to 2.1 min (18 k-points, 22 steps) on 16 vCPUs (Intel Xeon), summing to 6.3 min.", "r²SCAN+rVV10 single point with band energies, 3 runs (58 atoms, 18 k-points): from 29 s (bands at 30 k-points) to 44 s (bands at 59 k-points) on 16 vCPUs (Intel Xeon), summing to 1.9 min.", "r²SCAN+rVV10+SOC single point with band energies (58 atoms, 12 k-points, bands at 14 k-points): 59 s on 16 vCPUs (Intel Xeon).", "Together these used 2.8 vCPU-hours."]}}